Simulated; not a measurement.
{"formula": "TiAg", "space_group": "P4/nmm", "property": "surface energy and work function", "of": {"face": "(1 0 1)", "termination": "Ag, with Ti at 0.66 Å beneath it as cut"}, "method": {"name": "r²SCAN on a slab", "program": "dft", "known_error": "In our r²SCAN tests, work functions were 0.2 eV too low on average and up to 0.7 (37 faces of 16 crystals), and five elements' mean surface energies within 21% of measurement; compounds' are untested."}, "notes": ["The surface stress is rough: in our test on one face of a metal, it went from 0.8 to 1.9 N/m with the mesh and the thickness.", "The cut breaks 15.9 Ag–Ag (2.90 to 2.92 Å), 15.9 Ti–Ag (2.93 Å) and 15.9 Ti–Ti (2.79 to 2.90 Å) bonds per nm², for the two new faces together.", "The slab is bare and stoichiometric. A learned potential (PET-OMat) chose its cut and starting positions, from which r²SCAN relaxed it. A reconstruction may have been missed, and no other thickness was tried."], "values": {"surface_energy_J_per_m2": 1.83, "work_function_eV": 4.14, "tensile_surface_stress_averaged_over_directions_N_per_m": 1.5, "outer_atoms_move_out_from_slab_middle_A": {"Ag": -0.03}}, "structure": {"origin_choice": 2, "cell": {"a": 2.898, "c": 8.16}, "sites": [["Ti", "2c", 0.25, 0.25, 0.1158], ["Ag", "2c", 0.25, 0.25, 0.6274]], "relaxed_in": "r²SCAN", "starting_structure": "a calculated one from the Materials Project", "slab": {"atoms": 24, "thickness_A": 16.4, "surface_cell": {"a": 2.9, "b": 8.66, "gamma": 90.0}}}, "ground_state": {"method": "r²SCAN", "program": "dft", "energy_above_hull_meV_per_atom": 0, "magnetic_order": "none"}, "notes_on_the_results": {"notes": ["Another cut of this face gives 1.78 J/m²."]}, "run_times": {"this_property": ["The learned potential PET-OMat, first guess at the structure, which DFT may not use (4 atoms): 9 s on 4 vCPUs (AMD EPYC).", "The learned potential PET-OMat, screening and relaxations of candidate slabs, 3 runs (at most 112 atoms): from 24 s (1 face) to 70 s (14 faces) on 16 vCPUs (AMD EPYC), summing to 2.0 min.", "r²SCAN relaxation in a fixed cell (8 atoms, 169 k-points, cell with vacuum, 4 steps): 36 s on 4 vCPUs (AMD EPYC).", "r²SCAN relaxation in a fixed cell, 4 runs (cell with vacuum): from 86 s (24 atoms, 65 k-points, 4 steps) to 11 min (40 atoms, 39 k-points, 6 steps) on 16 vCPUs (AMD EPYC), summing to 16 min.", "r²SCAN single point, 5 runs: from 12 s (4 atoms, 2,888 k-points) to 50 s (8 atoms, 1,748 k-points) on 4 vCPUs (AMD EPYC), summing to 2.2 min.", "r²SCAN single point, 4 runs (cell with vacuum): from 34 s (24 atoms, 133 k-points) to 5.0 min (40 atoms, 76 k-points) on 16 vCPUs, summing to 7.6 min.", "Together these used 7.1 vCPU-hours.", "These runs were for 5 cuts of its faces together."]}}